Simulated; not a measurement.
{"series": "on several surfaces: GeI₄ binds at X–H and loses I as HI", "what_changes": "the surface", "about": "These values are gathered from the members' own records, and the series may have further members that aren't given here. A pair of members is compared in the methods that have both. The methods disagree on it if two put it in opposite orders, each by more than any stated margin, and it's otherwise too close to tell if one is within that margin. Signs are counted likewise. A percentage is null where the mean size is within the margin. Agreement between methods doesn't show that they're right.", "quantities": [{"quantity": "the barrier from the lowest earlier minimum on the surface to the saddle, in eV", "methods_and_checks": [{"for": ["Si(100)-(2×1), with one H on each dimer atom"], "about": "Plane-wave PAW DFT on slabs in VASP 6.6.1, with no zero-point terms. A learned potential proposed the structures, r²SCAN+rVV10 converged them, and any other method is a single point on those. This sort of step hasn't been checked against measurements. Where 17 of our saddles' energies from the gas were set against experiments, mostly for small molecules on silicon and metals, r²SCAN+rVV10 was off by 0.38 eV on average (70% of their mean size), and too low in 16. On the same structures the error was 0.30 eV (55%) in rev-vdW-DF2, 0.28 eV (51%) in RPBE. These checks, and any counts of repeated searches, are from calculations in our DFT code, another code. On our DFT code's structures for 81 cases, VASP's barriers and energies differed from that code's by a mean 0.016 eV in r²SCAN+rVV10 (1.4% of their mean size), by 0.009 eV or less in HSE06-D3(BJ) and RPBE (under 1%), and by 0.031 eV in rev-vdW-DF2 (3%). In the 38 quickest of 64 cases that were repeated whole, r²SCAN+rVV10's values differed by a median 0.013 eV (1%). But three of those searches ended with another path or site, and had values up to fourfold, or 1.5 eV, apart. RPBE has no dispersion term, so can put a state that dispersion binds, as it does a large adsorbed molecule, far too high. The methods' agreement is therefore also counted without it. A value “on a cluster” is a hybrid's on the slab, corrected to the named method on a cluster that is cut from it, and so isn't independent of that hybrid's."}, {"for": ["hydroxylated monoclinic HfO₂(-111), with 2.3 terminal OH and 2.3 bridging OH per nm²"], "about": "Plane-wave PAW DFT on slabs in VASP 6.6.1, with no zero-point terms. A learned potential proposed the structures, r²SCAN+rVV10 converged them, and any other method is a single point on those. This sort of step missed our check against measurements. Against 4 measured apparent activation energies, of silanes with silica's OH and of water with Al–CH₃, with zero-point terms added, r²SCAN+rVV10 was off by 0.27 eV on average (31% of their mean size), and too low in 2. On the same structures the error was 0.26 eV (30%) in HSE06-D3(BJ), 0.28 eV (33%) in rev-vdW-DF2, 0.48 eV (56%) in RPBE. Of 5 differences over 0.3 eV between those cases, r²SCAN+rVV10 had the right sign in 3, and was off by 0.45 eV (55%) on average. One reference was measured in supercritical CO₂, and one is our slope through two measured rates. No barrier of a metal precursor, or on a nitride, was checked. As a rough test of energies, one molecule's ligand exchanges in r²SCAN+rVV10 released this share of a whole cycle's measured heat, which includes the film's condensation: 72% for Al₂O₃. These checks, and any counts of repeated searches, are from calculations in our DFT code, another code. On our DFT code's structures for 81 cases, VASP's barriers and energies differed from that code's by a mean 0.016 eV in r²SCAN+rVV10 (1.4% of their mean size), by 0.009 eV or less in HSE06-D3(BJ) and RPBE (under 1%), and by 0.031 eV in rev-vdW-DF2 (3%). In the 38 quickest of 64 cases that were repeated whole, r²SCAN+rVV10's values differed by a median 0.013 eV (1%). But three of those searches ended with another path or site, and had values up to fourfold, or 1.5 eV, apart. RPBE has no dispersion term, so can put a state that dispersion binds, as it does a large adsorbed molecule, far too high. The methods' agreement is therefore also counted without it."}, {"for": ["α-cristobalite SiO₂(101) with 4.9 single silanols per nm²", "β-Si₃N₄(0001) with 6.0 NH₂ and 6.0 NH per nm²"], "about": "Plane-wave PAW DFT on slabs in VASP 6.6.1, with no zero-point terms. A learned potential proposed the structures, r²SCAN+rVV10 converged them, and any other method is a single point on those. This sort of step missed our check against measurements. Against 4 measured apparent activation energies, of silanes with silica's OH and of water with Al–CH₃, with zero-point terms added, r²SCAN+rVV10 was off by 0.27 eV on average (31% of their mean size), and too low in 2. On the same structures the error was 0.26 eV (30%) in HSE06-D3(BJ), 0.28 eV (33%) in rev-vdW-DF2, 0.48 eV (56%) in RPBE. Of 5 differences over 0.3 eV between those cases, r²SCAN+rVV10 had the right sign in 3, and was off by 0.45 eV (55%) on average. One reference was measured in supercritical CO₂, and one is our slope through two measured rates. No barrier of a metal precursor, or on a nitride, was checked. As a rough test of energies, one molecule's ligand exchanges in r²SCAN+rVV10 released this share of a whole cycle's measured heat, which includes the film's condensation: 72% for Al₂O₃. These checks, and any counts of repeated searches, are from calculations in our DFT code, another code. On our DFT code's structures for 81 cases, VASP's barriers and energies differed from that code's by a mean 0.016 eV in r²SCAN+rVV10 (1.4% of their mean size), by 0.009 eV or less in HSE06-D3(BJ) and RPBE (under 1%), and by 0.031 eV in rev-vdW-DF2 (3%). In the 38 quickest of 64 cases that were repeated whole, r²SCAN+rVV10's values differed by a median 0.013 eV (1%). But three of those searches ended with another path or site, and had values up to fourfold, or 1.5 eV, apart. RPBE has no dispersion term, so can put a state that dispersion binds, as it does a large adsorbed molecule, far too high. The methods' agreement is therefore also counted without it. A value “on a cluster” is a hybrid's on the slab, corrected to the named method on a cluster that is cut from it, and so isn't independent of that hybrid's."}], "members": [{"member": "Si(100)-(2×1), with one H on each dimer atom", "note": "Its value was withheld."}, {"member": "hydroxylated monoclinic HfO₂(-111), with 2.3 terminal OH and 2.3 bridging OH per nm²", "note": "Its own record lists a doubt. Its barrier is out of a deeper well, in which a ligand has passed to the surface.", "r²SCAN+rVV10": 0.37, "HSE06-D3(BJ)": 0.44, "rev-vdW-DF2": 0.39, "RPBE": 0.64}, {"member": "α-cristobalite SiO₂(101) with 4.9 single silanols per nm²", "r²SCAN+rVV10": 1.14, "CCSD(T) on a cluster": 1.26, "HSE06-D3(BJ)": 1.14, "rev-vdW-DF2": 1.11, "RPBE": 1.4, "ωB97M-V on a cluster": 1.17}, {"member": "β-Si₃N₄(0001) with 6.0 NH₂ and 6.0 NH per nm²", "r²SCAN+rVV10": 1.01, "HSE06-D3(BJ)": 0.94, "rev-vdW-DF2": 0.95, "RPBE": 1.57, "ωB97M-V on a cluster": 1.05}], "agreement": {"margin": 0.03, "all methods but RPBE and CCSD(T) on a cluster and ωB97M-V on a cluster": {"on_each_member's_sign": {"agree": 3, "disagree": 0}, "on_each_pair's_order": {"agree": 3, "disagree": 0}}, "all methods": {"on_each_member's_sign": {"agree": 3, "disagree": 0}, "on_each_pair's_order": {"agree": 2, "disagree": 1}}, "HSE06-D3(BJ) against r²SCAN+rVV10": {"on_each_member's_sign": {"agree": 3, "disagree": 0}, "on_each_pair's_order": {"agree": 3, "disagree": 0}, "mean_difference": 0.0, "mean_absolute_difference_as_percent_of_the_mean_size": 5.6, "mean_absolute_difference_in_changes_between_members_as_percent_of_their_mean_size": 18.2}, "rev-vdW-DF2 against r²SCAN+rVV10": {"on_each_member's_sign": {"agree": 3, "disagree": 0}, "on_each_pair's_order": {"agree": 3, "disagree": 0}, "mean_difference": -0.0233, "mean_absolute_difference_as_percent_of_the_mean_size": 4.4, "mean_absolute_difference_in_changes_between_members_as_percent_of_their_mean_size": 10.4}, "RPBE against r²SCAN+rVV10": {"on_each_member's_sign": {"agree": 3, "disagree": 0}, "on_each_pair's_order": {"agree": 2, "disagree": 1}, "mean_difference": 0.363, "mean_absolute_difference_as_percent_of_the_mean_size": 43.3, "mean_absolute_difference_in_changes_between_members_as_percent_of_their_mean_size": 39.0}, "ωB97M-V on a cluster against r²SCAN+rVV10": {"on_each_member's_sign": {"agree": 2, "disagree": 0}, "on_each_pair's_order": {"agree": 1, "disagree": 0}, "mean_difference": 0.035, "mean_absolute_difference_as_percent_of_the_mean_size": 3.3, "mean_absolute_difference_in_changes_between_members_as_percent_of_their_mean_size": 7.7}}}, {"quantity": "the largest rise on the whole way from the reactants to the products, any desorption included, in eV", "methods_and_checks": [{"for": ["Si(100)-(2×1), with one H on each dimer atom"], "about": "Plane-wave PAW DFT on slabs in VASP 6.6.1, with no zero-point terms. A learned potential proposed the structures, r²SCAN+rVV10 converged them, and any other method is a single point on those. This sort of step hasn't been checked against measurements. Where 17 of our saddles' energies from the gas were set against experiments, mostly for small molecules on silicon and metals, r²SCAN+rVV10 was off by 0.38 eV on average (70% of their mean size), and too low in 16. On the same structures the error was 0.30 eV (55%) in rev-vdW-DF2, 0.28 eV (51%) in RPBE. These checks, and any counts of repeated searches, are from calculations in our DFT code, another code. On our DFT code's structures for 81 cases, VASP's barriers and energies differed from that code's by a mean 0.016 eV in r²SCAN+rVV10 (1.4% of their mean size), by 0.009 eV or less in HSE06-D3(BJ) and RPBE (under 1%), and by 0.031 eV in rev-vdW-DF2 (3%). In the 38 quickest of 64 cases that were repeated whole, r²SCAN+rVV10's values differed by a median 0.013 eV (1%). But three of those searches ended with another path or site, and had values up to fourfold, or 1.5 eV, apart. RPBE has no dispersion term, so can put a state that dispersion binds, as it does a large adsorbed molecule, far too high. The methods' agreement is therefore also counted without it. A value “on a cluster” is a hybrid's on the slab, corrected to the named method on a cluster that is cut from it, and so isn't independent of that hybrid's."}, {"for": ["hydroxylated monoclinic HfO₂(-111), with 2.3 terminal OH and 2.3 bridging OH per nm²"], "about": "Plane-wave PAW DFT on slabs in VASP 6.6.1, with no zero-point terms. A learned potential proposed the structures, r²SCAN+rVV10 converged them, and any other method is a single point on those. This sort of step missed our check against measurements. Against 4 measured apparent activation energies, of silanes with silica's OH and of water with Al–CH₃, with zero-point terms added, r²SCAN+rVV10 was off by 0.27 eV on average (31% of their mean size), and too low in 2. On the same structures the error was 0.26 eV (30%) in HSE06-D3(BJ), 0.28 eV (33%) in rev-vdW-DF2, 0.48 eV (56%) in RPBE. Of 5 differences over 0.3 eV between those cases, r²SCAN+rVV10 had the right sign in 3, and was off by 0.45 eV (55%) on average. One reference was measured in supercritical CO₂, and one is our slope through two measured rates. No barrier of a metal precursor, or on a nitride, was checked. As a rough test of energies, one molecule's ligand exchanges in r²SCAN+rVV10 released this share of a whole cycle's measured heat, which includes the film's condensation: 72% for Al₂O₃. These checks, and any counts of repeated searches, are from calculations in our DFT code, another code. On our DFT code's structures for 81 cases, VASP's barriers and energies differed from that code's by a mean 0.016 eV in r²SCAN+rVV10 (1.4% of their mean size), by 0.009 eV or less in HSE06-D3(BJ) and RPBE (under 1%), and by 0.031 eV in rev-vdW-DF2 (3%). In the 38 quickest of 64 cases that were repeated whole, r²SCAN+rVV10's values differed by a median 0.013 eV (1%). But three of those searches ended with another path or site, and had values up to fourfold, or 1.5 eV, apart. RPBE has no dispersion term, so can put a state that dispersion binds, as it does a large adsorbed molecule, far too high. The methods' agreement is therefore also counted without it."}, {"for": ["α-cristobalite SiO₂(101) with 4.9 single silanols per nm²", "β-Si₃N₄(0001) with 6.0 NH₂ and 6.0 NH per nm²"], "about": "Plane-wave PAW DFT on slabs in VASP 6.6.1, with no zero-point terms. A learned potential proposed the structures, r²SCAN+rVV10 converged them, and any other method is a single point on those. This sort of step missed our check against measurements. Against 4 measured apparent activation energies, of silanes with silica's OH and of water with Al–CH₃, with zero-point terms added, r²SCAN+rVV10 was off by 0.27 eV on average (31% of their mean size), and too low in 2. On the same structures the error was 0.26 eV (30%) in HSE06-D3(BJ), 0.28 eV (33%) in rev-vdW-DF2, 0.48 eV (56%) in RPBE. Of 5 differences over 0.3 eV between those cases, r²SCAN+rVV10 had the right sign in 3, and was off by 0.45 eV (55%) on average. One reference was measured in supercritical CO₂, and one is our slope through two measured rates. No barrier of a metal precursor, or on a nitride, was checked. As a rough test of energies, one molecule's ligand exchanges in r²SCAN+rVV10 released this share of a whole cycle's measured heat, which includes the film's condensation: 72% for Al₂O₃. These checks, and any counts of repeated searches, are from calculations in our DFT code, another code. On our DFT code's structures for 81 cases, VASP's barriers and energies differed from that code's by a mean 0.016 eV in r²SCAN+rVV10 (1.4% of their mean size), by 0.009 eV or less in HSE06-D3(BJ) and RPBE (under 1%), and by 0.031 eV in rev-vdW-DF2 (3%). In the 38 quickest of 64 cases that were repeated whole, r²SCAN+rVV10's values differed by a median 0.013 eV (1%). But three of those searches ended with another path or site, and had values up to fourfold, or 1.5 eV, apart. RPBE has no dispersion term, so can put a state that dispersion binds, as it does a large adsorbed molecule, far too high. The methods' agreement is therefore also counted without it. A value “on a cluster” is a hybrid's on the slab, corrected to the named method on a cluster that is cut from it, and so isn't independent of that hybrid's."}], "members": [{"member": "Si(100)-(2×1), with one H on each dimer atom", "note": "Its value was withheld."}, {"member": "hydroxylated monoclinic HfO₂(-111), with 2.3 terminal OH and 2.3 bridging OH per nm²", "note": "Its own record lists a doubt. Its barrier is out of a deeper well, in which a ligand has passed to the surface.", "r²SCAN+rVV10": 0.84, "HSE06-D3(BJ)": 1.03, "rev-vdW-DF2": 0.72, "RPBE": 1.09}, {"member": "α-cristobalite SiO₂(101) with 4.9 single silanols per nm²", "r²SCAN+rVV10": 1.14, "CCSD(T) on a cluster": 1.26, "HSE06-D3(BJ)": 1.14, "rev-vdW-DF2": 1.11, "RPBE": 1.72, "ωB97M-V on a cluster": 1.17}, {"member": "β-Si₃N₄(0001) with 6.0 NH₂ and 6.0 NH per nm²", "r²SCAN+rVV10": 1.01, "HSE06-D3(BJ)": 0.94, "rev-vdW-DF2": 0.95, "RPBE": 1.8, "ωB97M-V on a cluster": 1.05}], "agreement": {"margin": 0.03, "all methods but RPBE and CCSD(T) on a cluster and ωB97M-V on a cluster": {"on_each_member's_sign": {"agree": 3, "disagree": 0}, "on_each_pair's_order": {"agree": 2, "disagree": 1}}, "all methods": {"on_each_member's_sign": {"agree": 3, "disagree": 0}, "on_each_pair's_order": {"agree": 1, "disagree": 2}}, "HSE06-D3(BJ) against r²SCAN+rVV10": {"on_each_member's_sign": {"agree": 3, "disagree": 0}, "on_each_pair's_order": {"agree": 2, "disagree": 1}, "mean_difference": 0.04, "mean_absolute_difference_as_percent_of_the_mean_size": 8.7, "mean_absolute_difference_in_changes_between_members_as_percent_of_their_mean_size": 86.7}, "rev-vdW-DF2 against r²SCAN+rVV10": {"on_each_member's_sign": {"agree": 3, "disagree": 0}, "on_each_pair's_order": {"agree": 3, "disagree": 0}, "mean_difference": -0.07, "mean_absolute_difference_as_percent_of_the_mean_size": 7.0, "mean_absolute_difference_in_changes_between_members_as_percent_of_their_mean_size": 30.0}, "RPBE against r²SCAN+rVV10": {"on_each_member's_sign": {"agree": 3, "disagree": 0}, "on_each_pair's_order": {"agree": 2, "disagree": 1}, "mean_difference": 0.54, "mean_absolute_difference_as_percent_of_the_mean_size": 54.2, "mean_absolute_difference_in_changes_between_members_as_percent_of_their_mean_size": 180.0}, "ωB97M-V on a cluster against r²SCAN+rVV10": {"on_each_member's_sign": {"agree": 2, "disagree": 0}, "on_each_pair's_order": {"agree": 1, "disagree": 0}, "mean_difference": 0.035, "mean_absolute_difference_as_percent_of_the_mean_size": 3.3, "mean_absolute_difference_in_changes_between_members_as_percent_of_their_mean_size": 7.7}}}, {"quantity": "the saddle's energy from the gas, in eV", "methods_and_checks": [{"for": ["Si(100)-(2×1), with one H on each dimer atom"], "about": "Plane-wave PAW DFT on slabs in VASP 6.6.1, with no zero-point terms. A learned potential proposed the structures, r²SCAN+rVV10 converged them, and any other method is a single point on those. This sort of step hasn't been checked against measurements. Where 17 of our saddles' energies from the gas were set against experiments, mostly for small molecules on silicon and metals, r²SCAN+rVV10 was off by 0.38 eV on average (70% of their mean size), and too low in 16. On the same structures the error was 0.30 eV (55%) in rev-vdW-DF2, 0.28 eV (51%) in RPBE. These checks, and any counts of repeated searches, are from calculations in our DFT code, another code. On our DFT code's structures for 81 cases, VASP's barriers and energies differed from that code's by a mean 0.016 eV in r²SCAN+rVV10 (1.4% of their mean size), by 0.009 eV or less in HSE06-D3(BJ) and RPBE (under 1%), and by 0.031 eV in rev-vdW-DF2 (3%). In the 38 quickest of 64 cases that were repeated whole, r²SCAN+rVV10's values differed by a median 0.013 eV (1%). But three of those searches ended with another path or site, and had values up to fourfold, or 1.5 eV, apart. RPBE has no dispersion term, so can put a state that dispersion binds, as it does a large adsorbed molecule, far too high. The methods' agreement is therefore also counted without it. A value “on a cluster” is a hybrid's on the slab, corrected to the named method on a cluster that is cut from it, and so isn't independent of that hybrid's."}, {"for": ["hydroxylated monoclinic HfO₂(-111), with 2.3 terminal OH and 2.3 bridging OH per nm²"], "about": "Plane-wave PAW DFT on slabs in VASP 6.6.1, with no zero-point terms. A learned potential proposed the structures, r²SCAN+rVV10 converged them, and any other method is a single point on those. This sort of step missed our check against measurements. Against 4 measured apparent activation energies, of silanes with silica's OH and of water with Al–CH₃, with zero-point terms added, r²SCAN+rVV10 was off by 0.27 eV on average (31% of their mean size), and too low in 2. On the same structures the error was 0.26 eV (30%) in HSE06-D3(BJ), 0.28 eV (33%) in rev-vdW-DF2, 0.48 eV (56%) in RPBE. Of 5 differences over 0.3 eV between those cases, r²SCAN+rVV10 had the right sign in 3, and was off by 0.45 eV (55%) on average. One reference was measured in supercritical CO₂, and one is our slope through two measured rates. No barrier of a metal precursor, or on a nitride, was checked. As a rough test of energies, one molecule's ligand exchanges in r²SCAN+rVV10 released this share of a whole cycle's measured heat, which includes the film's condensation: 72% for Al₂O₃. These checks, and any counts of repeated searches, are from calculations in our DFT code, another code. On our DFT code's structures for 81 cases, VASP's barriers and energies differed from that code's by a mean 0.016 eV in r²SCAN+rVV10 (1.4% of their mean size), by 0.009 eV or less in HSE06-D3(BJ) and RPBE (under 1%), and by 0.031 eV in rev-vdW-DF2 (3%). In the 38 quickest of 64 cases that were repeated whole, r²SCAN+rVV10's values differed by a median 0.013 eV (1%). But three of those searches ended with another path or site, and had values up to fourfold, or 1.5 eV, apart. RPBE has no dispersion term, so can put a state that dispersion binds, as it does a large adsorbed molecule, far too high. The methods' agreement is therefore also counted without it."}, {"for": ["α-cristobalite SiO₂(101) with 4.9 single silanols per nm²", "β-Si₃N₄(0001) with 6.0 NH₂ and 6.0 NH per nm²"], "about": "Plane-wave PAW DFT on slabs in VASP 6.6.1, with no zero-point terms. A learned potential proposed the structures, r²SCAN+rVV10 converged them, and any other method is a single point on those. This sort of step missed our check against measurements. Against 4 measured apparent activation energies, of silanes with silica's OH and of water with Al–CH₃, with zero-point terms added, r²SCAN+rVV10 was off by 0.27 eV on average (31% of their mean size), and too low in 2. On the same structures the error was 0.26 eV (30%) in HSE06-D3(BJ), 0.28 eV (33%) in rev-vdW-DF2, 0.48 eV (56%) in RPBE. Of 5 differences over 0.3 eV between those cases, r²SCAN+rVV10 had the right sign in 3, and was off by 0.45 eV (55%) on average. One reference was measured in supercritical CO₂, and one is our slope through two measured rates. No barrier of a metal precursor, or on a nitride, was checked. As a rough test of energies, one molecule's ligand exchanges in r²SCAN+rVV10 released this share of a whole cycle's measured heat, which includes the film's condensation: 72% for Al₂O₃. These checks, and any counts of repeated searches, are from calculations in our DFT code, another code. On our DFT code's structures for 81 cases, VASP's barriers and energies differed from that code's by a mean 0.016 eV in r²SCAN+rVV10 (1.4% of their mean size), by 0.009 eV or less in HSE06-D3(BJ) and RPBE (under 1%), and by 0.031 eV in rev-vdW-DF2 (3%). In the 38 quickest of 64 cases that were repeated whole, r²SCAN+rVV10's values differed by a median 0.013 eV (1%). But three of those searches ended with another path or site, and had values up to fourfold, or 1.5 eV, apart. RPBE has no dispersion term, so can put a state that dispersion binds, as it does a large adsorbed molecule, far too high. The methods' agreement is therefore also counted without it. A value “on a cluster” is a hybrid's on the slab, corrected to the named method on a cluster that is cut from it, and so isn't independent of that hybrid's."}], "members": [{"member": "Si(100)-(2×1), with one H on each dimer atom", "note": "Its value was withheld."}, {"member": "hydroxylated monoclinic HfO₂(-111), with 2.3 terminal OH and 2.3 bridging OH per nm²", "note": "Its own record lists a doubt. Its barrier is out of a deeper well, in which a ligand has passed to the surface. Its saddle is very loose, or another motion's.", "r²SCAN+rVV10": -0.71, "HSE06-D3(BJ)": -1.12, "rev-vdW-DF2": -0.52, "RPBE": 1.09}, {"member": "α-cristobalite SiO₂(101) with 4.9 single silanols per nm²", "r²SCAN+rVV10": 0.47, "CCSD(T) on a cluster": 0.38, "HSE06-D3(BJ)": 0.22, "rev-vdW-DF2": 0.49, "RPBE": 1.72, "ωB97M-V on a cluster": 0.27}, {"member": "β-Si₃N₄(0001) with 6.0 NH₂ and 6.0 NH per nm²", "r²SCAN+rVV10": 0.4, "HSE06-D3(BJ)": 0.12, "rev-vdW-DF2": 0.35, "RPBE": 1.8, "ωB97M-V on a cluster": 0.29}], "agreement": {"margin": 0.03, "all methods but RPBE and CCSD(T) on a cluster and ωB97M-V on a cluster": {"on_each_member's_sign": {"agree": 3, "disagree": 0}, "on_each_pair's_order": {"agree": 3, "disagree": 0}}, "all methods": {"on_each_member's_sign": {"agree": 2, "disagree": 1}, "on_each_pair's_order": {"agree": 2, "disagree": 1}}, "HSE06-D3(BJ) against r²SCAN+rVV10": {"on_each_member's_sign": {"agree": 3, "disagree": 0}, "on_each_pair's_order": {"agree": 3, "disagree": 0}, "mean_difference": -0.313, "mean_absolute_difference_as_percent_of_the_mean_size": 59.5, "mean_absolute_difference_in_changes_between_members_as_percent_of_their_mean_size": 13.6}, "rev-vdW-DF2 against r²SCAN+rVV10": {"on_each_member's_sign": {"agree": 3, "disagree": 0}, "on_each_pair's_order": {"agree": 3, "disagree": 0}, "mean_difference": 0.0533, "mean_absolute_difference_as_percent_of_the_mean_size": 16.5, "mean_absolute_difference_in_changes_between_members_as_percent_of_their_mean_size": 20.3}, "RPBE against r²SCAN+rVV10": {"on_each_member's_sign": {"agree": 2, "disagree": 1}, "on_each_pair's_order": {"agree": 2, "disagree": 1}, "mean_difference": 1.48, "mean_absolute_difference_as_percent_of_the_mean_size": 281.6, "mean_absolute_difference_in_changes_between_members_as_percent_of_their_mean_size": 46.6}, "ωB97M-V on a cluster against r²SCAN+rVV10": {"on_each_member's_sign": {"agree": 2, "disagree": 0}, "on_each_pair's_order": {"agree": 0, "disagree": 0, "too_close_to_tell": 1}, "mean_difference": -0.155, "mean_absolute_difference_as_percent_of_the_mean_size": 35.6, "mean_absolute_difference_in_changes_between_members_as_percent_of_their_mean_size": 128.6}}}, {"quantity": "the adsorption energy, in eV", "methods_and_checks": [{"for": ["Si(100)-(2×1), with one H on each dimer atom"], "about": "Plane-wave PAW DFT on slabs in VASP 6.6.1, with no zero-point terms. A learned potential proposed the structures, r²SCAN+rVV10 converged them, and any other method is a single point on those. This sort of step hasn't been checked against measurements. Where 17 of our saddles' energies from the gas were set against experiments, mostly for small molecules on silicon and metals, r²SCAN+rVV10 was off by 0.38 eV on average (70% of their mean size), and too low in 16. On the same structures the error was 0.30 eV (55%) in rev-vdW-DF2, 0.28 eV (51%) in RPBE. These checks, and any counts of repeated searches, are from calculations in our DFT code, another code. On our DFT code's structures for 81 cases, VASP's barriers and energies differed from that code's by a mean 0.016 eV in r²SCAN+rVV10 (1.4% of their mean size), by 0.009 eV or less in HSE06-D3(BJ) and RPBE (under 1%), and by 0.031 eV in rev-vdW-DF2 (3%). In the 38 quickest of 64 cases that were repeated whole, r²SCAN+rVV10's values differed by a median 0.013 eV (1%). But three of those searches ended with another path or site, and had values up to fourfold, or 1.5 eV, apart. RPBE has no dispersion term, so can put a state that dispersion binds, as it does a large adsorbed molecule, far too high. The methods' agreement is therefore also counted without it. A value “on a cluster” is a hybrid's on the slab, corrected to the named method on a cluster that is cut from it, and so isn't independent of that hybrid's."}, {"for": ["hydroxylated monoclinic HfO₂(-111), with 2.3 terminal OH and 2.3 bridging OH per nm²"], "about": "Plane-wave PAW DFT on slabs in VASP 6.6.1, with no zero-point terms. A learned potential proposed the structures, r²SCAN+rVV10 converged them, and any other method is a single point on those. This sort of step missed our check against measurements. Against 4 measured apparent activation energies, of silanes with silica's OH and of water with Al–CH₃, with zero-point terms added, r²SCAN+rVV10 was off by 0.27 eV on average (31% of their mean size), and too low in 2. On the same structures the error was 0.26 eV (30%) in HSE06-D3(BJ), 0.28 eV (33%) in rev-vdW-DF2, 0.48 eV (56%) in RPBE. Of 5 differences over 0.3 eV between those cases, r²SCAN+rVV10 had the right sign in 3, and was off by 0.45 eV (55%) on average. One reference was measured in supercritical CO₂, and one is our slope through two measured rates. No barrier of a metal precursor, or on a nitride, was checked. As a rough test of energies, one molecule's ligand exchanges in r²SCAN+rVV10 released this share of a whole cycle's measured heat, which includes the film's condensation: 72% for Al₂O₃. These checks, and any counts of repeated searches, are from calculations in our DFT code, another code. On our DFT code's structures for 81 cases, VASP's barriers and energies differed from that code's by a mean 0.016 eV in r²SCAN+rVV10 (1.4% of their mean size), by 0.009 eV or less in HSE06-D3(BJ) and RPBE (under 1%), and by 0.031 eV in rev-vdW-DF2 (3%). In the 38 quickest of 64 cases that were repeated whole, r²SCAN+rVV10's values differed by a median 0.013 eV (1%). But three of those searches ended with another path or site, and had values up to fourfold, or 1.5 eV, apart. RPBE has no dispersion term, so can put a state that dispersion binds, as it does a large adsorbed molecule, far too high. The methods' agreement is therefore also counted without it."}, {"for": ["α-cristobalite SiO₂(101) with 4.9 single silanols per nm²", "β-Si₃N₄(0001) with 6.0 NH₂ and 6.0 NH per nm²"], "about": "Plane-wave PAW DFT on slabs in VASP 6.6.1, with no zero-point terms. A learned potential proposed the structures, r²SCAN+rVV10 converged them, and any other method is a single point on those. This sort of step missed our check against measurements. Against 4 measured apparent activation energies, of silanes with silica's OH and of water with Al–CH₃, with zero-point terms added, r²SCAN+rVV10 was off by 0.27 eV on average (31% of their mean size), and too low in 2. On the same structures the error was 0.26 eV (30%) in HSE06-D3(BJ), 0.28 eV (33%) in rev-vdW-DF2, 0.48 eV (56%) in RPBE. Of 5 differences over 0.3 eV between those cases, r²SCAN+rVV10 had the right sign in 3, and was off by 0.45 eV (55%) on average. One reference was measured in supercritical CO₂, and one is our slope through two measured rates. No barrier of a metal precursor, or on a nitride, was checked. As a rough test of energies, one molecule's ligand exchanges in r²SCAN+rVV10 released this share of a whole cycle's measured heat, which includes the film's condensation: 72% for Al₂O₃. These checks, and any counts of repeated searches, are from calculations in our DFT code, another code. On our DFT code's structures for 81 cases, VASP's barriers and energies differed from that code's by a mean 0.016 eV in r²SCAN+rVV10 (1.4% of their mean size), by 0.009 eV or less in HSE06-D3(BJ) and RPBE (under 1%), and by 0.031 eV in rev-vdW-DF2 (3%). In the 38 quickest of 64 cases that were repeated whole, r²SCAN+rVV10's values differed by a median 0.013 eV (1%). But three of those searches ended with another path or site, and had values up to fourfold, or 1.5 eV, apart. RPBE has no dispersion term, so can put a state that dispersion binds, as it does a large adsorbed molecule, far too high. The methods' agreement is therefore also counted without it. A value “on a cluster” is a hybrid's on the slab, corrected to the named method on a cluster that is cut from it, and so isn't independent of that hybrid's."}], "members": [{"member": "Si(100)-(2×1), with one H on each dimer atom", "note": "Its own record lists a doubt.", "r²SCAN+rVV10": -0.48, "HSE06-D3(BJ)": -0.81, "rev-vdW-DF2": -0.54, "RPBE": 0.35, "ωB97M-V on a cluster": -0.74}, {"member": "hydroxylated monoclinic HfO₂(-111), with 2.3 terminal OH and 2.3 bridging OH per nm²", "note": "Its own record lists a doubt. Its barrier is out of a deeper well, in which a ligand has passed to the surface.", "r²SCAN+rVV10": -1.03, "HSE06-D3(BJ)": -1.43, "rev-vdW-DF2": -0.92, "RPBE": 0.44}, {"member": "α-cristobalite SiO₂(101) with 4.9 single silanols per nm²", "r²SCAN+rVV10": -0.67, "CCSD(T) on a cluster": -0.87, "HSE06-D3(BJ)": -0.93, "rev-vdW-DF2": -0.63, "RPBE": 0.32, "ωB97M-V on a cluster": -0.9}, {"member": "β-Si₃N₄(0001) with 6.0 NH₂ and 6.0 NH per nm²", "r²SCAN+rVV10": -0.61, "HSE06-D3(BJ)": -0.82, "rev-vdW-DF2": -0.6, "RPBE": 0.22, "ωB97M-V on a cluster": -0.76}], "agreement": {"margin": 0.03, "all methods but RPBE and ωB97M-V on a cluster and CCSD(T) on a cluster": {"on_each_member's_sign": {"agree": 4, "disagree": 0}, "on_each_pair's_order": {"agree": 4, "disagree": 0, "too_close_to_tell": 2}}, "all methods": {"on_each_member's_sign": {"agree": 0, "disagree": 4}, "on_each_pair's_order": {"agree": 0, "disagree": 4, "too_close_to_tell": 2}}, "HSE06-D3(BJ) against r²SCAN+rVV10": {"on_each_member's_sign": {"agree": 4, "disagree": 0}, "on_each_pair's_order": {"agree": 5, "disagree": 0, "too_close_to_tell": 1}, "mean_difference": -0.3, "mean_absolute_difference_as_percent_of_the_mean_size": 43.0, "mean_absolute_difference_in_changes_between_members_as_percent_of_their_mean_size": 37.4}, "rev-vdW-DF2 against r²SCAN+rVV10": {"on_each_member's_sign": {"agree": 4, "disagree": 0}, "on_each_pair's_order": {"agree": 5, "disagree": 0, "too_close_to_tell": 1}, "mean_difference": 0.025, "mean_absolute_difference_as_percent_of_the_mean_size": 7.9, "mean_absolute_difference_in_changes_between_members_as_percent_of_their_mean_size": 31.6}, "RPBE against r²SCAN+rVV10": {"on_each_member's_sign": {"agree": 0, "disagree": 4}, "on_each_pair's_order": {"agree": 1, "disagree": 4, "too_close_to_tell": 1}, "mean_difference": 1.03, "mean_absolute_difference_as_percent_of_the_mean_size": 147.7, "mean_absolute_difference_in_changes_between_members_as_percent_of_their_mean_size": 121.6}, "ωB97M-V on a cluster against r²SCAN+rVV10": {"on_each_member's_sign": {"agree": 3, "disagree": 0}, "on_each_pair's_order": {"agree": 2, "disagree": 0, "too_close_to_tell": 1}, "mean_difference": -0.213, "mean_absolute_difference_as_percent_of_the_mean_size": 36.4, "mean_absolute_difference_in_changes_between_members_as_percent_of_their_mean_size": 57.9}}}, {"quantity": "the reaction energy, in eV", "methods_and_checks": [{"for": ["Si(100)-(2×1), with one H on each dimer atom"], "about": "Plane-wave PAW DFT on slabs in VASP 6.6.1, with no zero-point terms. A learned potential proposed the structures, r²SCAN+rVV10 converged them, and any other method is a single point on those. This sort of step hasn't been checked against measurements. Where 17 of our saddles' energies from the gas were set against experiments, mostly for small molecules on silicon and metals, r²SCAN+rVV10 was off by 0.38 eV on average (70% of their mean size), and too low in 16. On the same structures the error was 0.30 eV (55%) in rev-vdW-DF2, 0.28 eV (51%) in RPBE. These checks, and any counts of repeated searches, are from calculations in our DFT code, another code. On our DFT code's structures for 81 cases, VASP's barriers and energies differed from that code's by a mean 0.016 eV in r²SCAN+rVV10 (1.4% of their mean size), by 0.009 eV or less in HSE06-D3(BJ) and RPBE (under 1%), and by 0.031 eV in rev-vdW-DF2 (3%). In the 38 quickest of 64 cases that were repeated whole, r²SCAN+rVV10's values differed by a median 0.013 eV (1%). But three of those searches ended with another path or site, and had values up to fourfold, or 1.5 eV, apart. RPBE has no dispersion term, so can put a state that dispersion binds, as it does a large adsorbed molecule, far too high. The methods' agreement is therefore also counted without it. A value “on a cluster” is a hybrid's on the slab, corrected to the named method on a cluster that is cut from it, and so isn't independent of that hybrid's."}, {"for": ["hydroxylated monoclinic HfO₂(-111), with 2.3 terminal OH and 2.3 bridging OH per nm²"], "about": "Plane-wave PAW DFT on slabs in VASP 6.6.1, with no zero-point terms. A learned potential proposed the structures, r²SCAN+rVV10 converged them, and any other method is a single point on those. This sort of step missed our check against measurements. Against 4 measured apparent activation energies, of silanes with silica's OH and of water with Al–CH₃, with zero-point terms added, r²SCAN+rVV10 was off by 0.27 eV on average (31% of their mean size), and too low in 2. On the same structures the error was 0.26 eV (30%) in HSE06-D3(BJ), 0.28 eV (33%) in rev-vdW-DF2, 0.48 eV (56%) in RPBE. Of 5 differences over 0.3 eV between those cases, r²SCAN+rVV10 had the right sign in 3, and was off by 0.45 eV (55%) on average. One reference was measured in supercritical CO₂, and one is our slope through two measured rates. No barrier of a metal precursor, or on a nitride, was checked. As a rough test of energies, one molecule's ligand exchanges in r²SCAN+rVV10 released this share of a whole cycle's measured heat, which includes the film's condensation: 72% for Al₂O₃. These checks, and any counts of repeated searches, are from calculations in our DFT code, another code. On our DFT code's structures for 81 cases, VASP's barriers and energies differed from that code's by a mean 0.016 eV in r²SCAN+rVV10 (1.4% of their mean size), by 0.009 eV or less in HSE06-D3(BJ) and RPBE (under 1%), and by 0.031 eV in rev-vdW-DF2 (3%). In the 38 quickest of 64 cases that were repeated whole, r²SCAN+rVV10's values differed by a median 0.013 eV (1%). But three of those searches ended with another path or site, and had values up to fourfold, or 1.5 eV, apart. RPBE has no dispersion term, so can put a state that dispersion binds, as it does a large adsorbed molecule, far too high. The methods' agreement is therefore also counted without it."}, {"for": ["α-cristobalite SiO₂(101) with 4.9 single silanols per nm²", "β-Si₃N₄(0001) with 6.0 NH₂ and 6.0 NH per nm²"], "about": "Plane-wave PAW DFT on slabs in VASP 6.6.1, with no zero-point terms. A learned potential proposed the structures, r²SCAN+rVV10 converged them, and any other method is a single point on those. This sort of step missed our check against measurements. Against 4 measured apparent activation energies, of silanes with silica's OH and of water with Al–CH₃, with zero-point terms added, r²SCAN+rVV10 was off by 0.27 eV on average (31% of their mean size), and too low in 2. On the same structures the error was 0.26 eV (30%) in HSE06-D3(BJ), 0.28 eV (33%) in rev-vdW-DF2, 0.48 eV (56%) in RPBE. Of 5 differences over 0.3 eV between those cases, r²SCAN+rVV10 had the right sign in 3, and was off by 0.45 eV (55%) on average. One reference was measured in supercritical CO₂, and one is our slope through two measured rates. No barrier of a metal precursor, or on a nitride, was checked. As a rough test of energies, one molecule's ligand exchanges in r²SCAN+rVV10 released this share of a whole cycle's measured heat, which includes the film's condensation: 72% for Al₂O₃. These checks, and any counts of repeated searches, are from calculations in our DFT code, another code. On our DFT code's structures for 81 cases, VASP's barriers and energies differed from that code's by a mean 0.016 eV in r²SCAN+rVV10 (1.4% of their mean size), by 0.009 eV or less in HSE06-D3(BJ) and RPBE (under 1%), and by 0.031 eV in rev-vdW-DF2 (3%). In the 38 quickest of 64 cases that were repeated whole, r²SCAN+rVV10's values differed by a median 0.013 eV (1%). But three of those searches ended with another path or site, and had values up to fourfold, or 1.5 eV, apart. RPBE has no dispersion term, so can put a state that dispersion binds, as it does a large adsorbed molecule, far too high. The methods' agreement is therefore also counted without it. A value “on a cluster” is a hybrid's on the slab, corrected to the named method on a cluster that is cut from it, and so isn't independent of that hybrid's."}], "members": [{"member": "Si(100)-(2×1), with one H on each dimer atom", "note": "Its own record lists a doubt.", "r²SCAN+rVV10": -0.14, "HSE06-D3(BJ)": -0.52, "rev-vdW-DF2": -0.23, "RPBE": 0.64, "ωB97M-V on a cluster": -0.43}, {"member": "hydroxylated monoclinic HfO₂(-111), with 2.3 terminal OH and 2.3 bridging OH per nm²", "note": "Its own record lists a doubt. Its barrier is out of a deeper well, in which a ligand has passed to the surface.", "r²SCAN+rVV10": -0.6, "HSE06-D3(BJ)": -0.87, "rev-vdW-DF2": -0.44, "RPBE": 0.64}, {"member": "α-cristobalite SiO₂(101) with 4.9 single silanols per nm²", "note": "In RPBE another of its products lies lower.", "r²SCAN+rVV10": 0.09, "HSE06-D3(BJ)": -0.07, "rev-vdW-DF2": 0.16, "RPBE": 0.76}, {"member": "β-Si₃N₄(0001) with 6.0 NH₂ and 6.0 NH per nm²", "r²SCAN+rVV10": 0.19, "HSE06-D3(BJ)": -0.07, "rev-vdW-DF2": 0.23, "RPBE": 1.06, "ωB97M-V on a cluster": -0.07}], "agreement": {"margin": 0.03, "all methods but RPBE and ωB97M-V on a cluster": {"on_each_member's_sign": {"agree": 2, "disagree": 2}, "on_each_pair's_order": {"agree": 5, "disagree": 0, "too_close_to_tell": 1}}, "all methods": {"on_each_member's_sign": {"agree": 0, "disagree": 4}, "on_each_pair's_order": {"agree": 4, "disagree": 0, "too_close_to_tell": 2}}, "HSE06-D3(BJ) against r²SCAN+rVV10": {"on_each_member's_sign": {"agree": 2, "disagree": 2}, "on_each_pair's_order": {"agree": 5, "disagree": 0, "too_close_to_tell": 1}, "mean_difference": -0.268, "mean_absolute_difference_as_percent_of_the_mean_size": 104.9, "mean_absolute_difference_in_changes_between_members_as_percent_of_their_mean_size": 25.8}, "rev-vdW-DF2 against r²SCAN+rVV10": {"on_each_member's_sign": {"agree": 4, "disagree": 0}, "on_each_pair's_order": {"agree": 6, "disagree": 0}, "mean_difference": 0.045, "mean_absolute_difference_as_percent_of_the_mean_size": 35.3, "mean_absolute_difference_in_changes_between_members_as_percent_of_their_mean_size": 30.0}, "RPBE against r²SCAN+rVV10": {"on_each_member's_sign": {"agree": 2, "disagree": 2}, "on_each_pair's_order": {"agree": 5, "disagree": 0, "too_close_to_tell": 1}, "mean_difference": 0.89, "mean_absolute_difference_as_percent_of_the_mean_size": 349.0, "mean_absolute_difference_in_changes_between_members_as_percent_of_their_mean_size": 69.2}, "ωB97M-V on a cluster against r²SCAN+rVV10": {"on_each_member's_sign": {"agree": 1, "disagree": 1}, "on_each_pair's_order": {"agree": 1, "disagree": 0}, "mean_difference": -0.275, "mean_absolute_difference_as_percent_of_the_mean_size": 166.7, "mean_absolute_difference_in_changes_between_members_as_percent_of_their_mean_size": 9.1}}}]}